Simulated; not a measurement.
{"formula": "BaTa4S8", "space_group": "P-1", "property": "one free layer's structure and bands, and the energy to peel it off the crystal", "method": {"name": "r²SCAN+rVV10", "program": "dft", "known_error": "In our tests its exfoliation energies lay within the wide scatter of measurements for three crystals and 35% under the one measurement for a fourth, and of gapless layers only graphene has been compared, whose work function it put 0.3 eV too low."}, "notes": ["The layer's values leave out spin–orbit coupling.", "The shortest contact between the crystal's layers is S–S.", "The layer was relaxed with about 14 Å of vacuum between its images, keeping its symmetry, and wasn't tested for distortions or unstable vibrations. Its cell is converged to about 0.3% by its stress, with any steps made between relaxations in fixed cells.", "The space group and the ground state are the bulk crystal's, as are the sizes of the errors in the later notes, though their warnings about the method hold for the layer too."], "values": {"exfoliation_energy_meV_per_Å2": 25.3, "exfoliation_energy_meV_per_atom": 38, "layer_band_gap_eV": 0.0, "layer_states_at_fermi_level_per_eV_per_atom": 0.36, "layer_work_function_eV": 5.89, "layer_magnetic_order": "none", "layer_thickness_between_outermost_nuclei_Å": 10.85, "layer_strain_when_freed_percent": 0.0, "layer_spacing_in_the_crystal_Å": 13.77, "shortest_contact_between_layers_Å": 3.5}, "structure": {"free_layer": {"layer_group_in_its_standard_setting": "p2_1/m11", "cell": {"a": 5.821, "b": 6.714, "gamma": 90.0}, "columns": ["element", "x", "y", "height_Å"], "atoms": [["Ba", 0.1969, 0.75, -0.061], ["Ba", 0.8031, 0.25, 0.061], ["Ta", 0.8411, 0.75, -3.913], ["Ta", 0.8336, 0.25, -3.906], ["Ta", 0.3392, 0.5031, -3.9], ["Ta", 0.3392, 0.9969, -3.9], ["Ta", 0.6608, 0.0031, 3.9], ["Ta", 0.6608, 0.4969, 3.9], ["Ta", 0.1664, 0.75, 3.906], ["Ta", 0.1589, 0.25, 3.913], ["S", 0.5073, 0.75, -5.423], ["S", 0.0053, 0.0016, -5.415], ["S", 0.0053, 0.4984, -5.415], ["S", 0.5013, 0.25, -5.412], ["S", 0.4958, 0.25, -2.341], ["S", 0.5174, 0.75, -2.338], ["S", 0.0031, 0.0026, -2.336], ["S", 0.0031, 0.4974, -2.336], ["S", 0.9969, 0.5026, 2.336], ["S", 0.9969, 0.9974, 2.336], ["S", 0.4825, 0.25, 2.338], ["S", 0.5042, 0.75, 2.341], ["S", 0.4987, 0.75, 5.412], ["S", 0.9947, 0.5016, 5.415], ["S", 0.9947, 0.9984, 5.415], ["S", 0.4927, 0.25, 5.423]], "relaxed_in": "r²SCAN+rVV10"}, "bulk_crystal": {"cell": {"a": 5.821, "b": 6.714, "c": 13.909, "alpha": 83.06, "beta": 85.65, "gamma": 90}, "sites": [["Ba", "2i", 0.1961, 0.2488, 0.0044], ["Ta", "2i", 0.2103, 0.8208, 0.7157], ["Ta", "2i", 0.2179, 0.3211, 0.7163], ["Ta", "2i", 0.2884, 0.4257, 0.2833], ["Ta", "2i", 0.288, 0.9328, 0.2834], ["S", "2i", 0.0275, 0.045, 0.8303], ["S", "2i", 0.0272, 0.5396, 0.8304], ["S", "2i", 0.0655, 0.1, 0.6067], ["S", "2i", 0.0651, 0.5966, 0.6068], ["S", "2i", 0.4303, 0.6518, 0.393], ["S", "2i", 0.4367, 0.1516, 0.394], ["S", "2i", 0.4647, 0.7077, 0.17], ["S", "2i", 0.4874, 0.2076, 0.1696]], "relaxed_in": "r²SCAN+rVV10", "starting_structure": "a guess, made by putting other elements into another crystal's structure, and relaxing or resizing it with learned potentials"}}, "ground_state": {"method": "r²SCAN+rVV10", "program": "dft", "energy_above_hull_meV_per_atom": 45, "magnetic_order": "none"}, "run_times": {"this_property": ["r²SCAN+rVV10 single point, 13 runs (26 atoms): from 47 s (90 k-points, cell with vacuum) to 3.7 min (450 k-points) on 16 vCPUs, summing to 23 min.", "r²SCAN+rVV10 relaxation in a fixed cell, 3 runs (26 atoms, 90 k-points, cell with vacuum): from 29 s (4 steps) to 47 s (5 steps) on 16 vCPUs, summing to 1.8 min.", "r²SCAN+rVV10 single point with band energies (26 atoms, 90 k-points, bands at 79 k-points, cell with vacuum): 1.8 min on 16 vCPUs (Intel Xeon).", "Together these used 7.0 vCPU-hours."]}}